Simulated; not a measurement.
{"formula": "RhSbO4", "space_group": "Imma", "property": "band gap", "method": {"name": "HSE06, without phonons or spin–orbit coupling, but for the values that name the coupling", "program": "dft", "known_error": "In our tests on 13 compounds of Ru, Rh or Os without moments, to which it gave under 2.3 eV, HSE06's gap was always wider than the measured one, by 0.35 eV on average."}, "notes": ["If this gap lies between the filled and the empty d levels of Rh, excitations within that shell can absorb light far below it.", "HSE06's band edges were sought on its k-mesh, at points where the ground state's bands lie at or near their edges, and where its own levels pointed to a narrower gap. So a place that symmetry doesn't fix is usually taken from those bands, and is only rough.", "The change that spin–orbit coupling makes to the gap is from HSE06 made self-consistent with it.", "Coordinates of k are in the reciprocal axes of the conventional cell."], "caution": "The crystal's structure or ground state is in some doubt; see the notes after the results.", "values": {"band_gap_eV": 3.31, "gap_type": "indirect", "valence_top_at": "near k = (0.5, 0.38, 0.5)", "conduction_bottom_at": "Γ", "least_direct_gap_eV": 3.5, "least_direct_gap_at": "Γ", "band_gap_with_spin_orbit_eV": 3.3, "least_direct_gap_with_spin_orbit_eV": 3.49}, "structure": {"cell": {"a": 6.128, "b": 6.23, "c": 8.591}, "sites": [["Rh", "4c", 0.25, 0.25, 0.25], ["Sb", "4a", 0, 0, 0], ["O", "8h", 0, 0.0348, 0.23], ["O", "8i", 0.2193, 0.25, 0.0111]], "relaxed_in": "r²SCAN", "starting_structure": "a calculated one from the Alexandria database"}, "ground_state": {"method": "r²SCAN", "program": "dft", "energy_above_hull_meV_per_atom": 146, "band_gap_eV": 1.85, "band_gap_with_spin_orbit_eV": 1.85, "magnetic_order": "none"}, "notes_on_the_results": {"notes": ["The remaining notes are on the crystal's structure and ground state.", "The crystal lies 146 meV per atom above another structure of this formula, one from the Materials Project in space group I4_1md."]}, "run_times": {"this_property": ["HSE06 single point with band energies, 2 runs (12 atoms, bands at 2 k-points): 16 s (3×3×3 k-mesh) and 23 s (4×4×4 k-mesh) on 16 vCPUs.", "HSE06+SOC single point with band energies (12 atoms, 3×3×3 k-mesh, bands at 2 k-points): 58 s on 16 vCPUs (Intel Xeon).", "Together these used 26 vCPU-minutes."]}}